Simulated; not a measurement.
{"formula": "Ni3Zn2Al8", "space_group": "Cmmm", "property": "Bader charges", "method": {"name": "r²SCAN, with Bader's analysis of the density", "program": "our DFT code", "known_error": "In our tests on over 100 crystals, our DFT code's and VASP's mean charges of an element differed by 0.01 e in the median, and by about 0.3 e at most, in perchlorates, where our DFT code's match a calculation with all the electrons."}, "notes": ["Sites are numbered by element in the order of the structure's list, and are given only where an element's atoms differ by 0.05 e or more.", "A Bader charge is not an oxidation state: in a salt it's usually smaller, and in an alloy it also counts how the atoms share the space.", "Our own script averages the atoms' charges, and gives any maximum of the density on a bond between two like atoms of a non-metal or metalloid to those atoms.", "Electrons between the atoms, as in an electride, count as an atom's unless the density has a maximum there."], "values": {"mean_charges_e": {"Ni": -2.57, "Zn": -2.32, "Al": 1.54}, "charges_of_unlike_sites_e": {"Ni1": -1.56, "Ni2": -3.07}, "mean_basin_volumes_Å3": {"Ni": 23.1, "Zn": 26.1, "Al": 9.0}}, "structure": {"cell": {"a": 8.089, "b": 11.753, "c": 4.065}, "sites": [["Ni", "2a", 0, 0, 0], ["Ni", "4h", 0.2461, 0, 0.5], ["Zn", "4i", 0, 0.2508, 0], ["Al", "4j", 0, 0.1228, 0.5], ["Al", "4j", 0, 0.3834, 0.5], ["Al", "8p", 0.2443, 0.3811, 0]], "relaxed_in": "r²SCAN", "starting_structure": "a calculated one from the Alexandria database"}, "ground_state": {"method": "r²SCAN", "program": "our DFT code", "energy_above_hull_meV_per_atom": 60, "magnetic_order": "none"}, "run_times": {"this_property": ["Our DFT code, r²SCAN single point with Bader charges (13 atoms, 432 k-points): 17 s on 16 vCPUs (AMD EPYC)."]}}